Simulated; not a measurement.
{"formula": "C12H24Cl2CuMn2N4O8", "space_group": "P-1", "property": "band gap and magnetic moments under pressure", "method": {"name": "r²SCAN+rVV10, from cells of slightly less and more volume with the shape and atoms relaxed, at 0 K", "program": "dft", "known_error": "In our tests of r²SCAN on nine mostly stiff crystals without moments, the gap's dE/d ln V was on average 1.0 eV from the measured one and its dE/dP 7 meV per GPa, though a soft crystal's error per GPa can be many times that, and those tests say nothing of a magnet's slopes."}, "notes": ["Its molecules, chains or layers are only weakly bound to one another, so the modulus, and any slope per GPa, is rough.", "The remaining notes are on the crystal's structure and ground state.", "Without a U, the gap in r²SCAN+rVV10 of a compound with moments on an open d shell can be several times too narrow.", "r²SCAN+rVV10 can choose the wrong magnetic order, or give one to a crystal that really has none."], "caution": "Some of these results are doubtful; see the notes after them.", "values": {"gap_slope_with_pressure_meV_per_GPa": -7.1, "gap_slope_with_log_volume_eV": 0.13, "least_direct_gap_slope_with_log_volume_eV": 0.19, "log_moment_slope_with_log_volume": 0.12, "hydrostatic_bulk_modulus_GPa": 18.5}, "structure": {"cell": {"a": 6.536, "b": 8.215, "c": 10.777, "alpha": 110.88, "beta": 95.15, "gamma": 107.15}, "sites": [["N", "2i", 0.1315, 0.9479, 0.1514], ["N", "2i", 0.2323, 0.2529, 0.0599], ["H", "2i", 0.0399, 0.7133, 0.2069], ["H", "2i", 0.1016, 0.6721, 0.0439], ["H", "2i", 0.1089, 0.0298, 0.2427], ["H", "2i", 0.173, 0.0597, 0.5997], ["H", "2i", 0.2071, 0.3467, 0.1448], ["H", "2i", 0.2965, 0.9822, 0.1573], ["H", "2i", 0.302, 0.4567, 0.9736], ["H", "2i", 0.2937, 0.2307, 0.8698], ["H", "2i", 0.3114, 0.0411, 0.4663], ["H", "2i", 0.3828, 0.2452, 0.0845], ["H", "2i", 0.4369, 0.8568, 0.3092], ["H", "2i", 0.494, 0.3447, 0.7561], ["Cu", "1a", 0, 0, 0], ["Mn", "2i", 0.1134, 0.6405, 0.6374], ["C", "2i", 0.0234, 0.7478, 0.1183], ["C", "2i", 0.1995, 0.2714, 0.5274], ["C", "2i", 0.2169, 0.3075, 0.9441], ["C", "2i", 0.2936, 0.1404, 0.5598], ["C", "2i", 0.3097, 0.6561, 0.3903], ["C", "2i", 0.4895, 0.757, 0.3368], ["O", "2i", 0.0847, 0.2157, 0.409], ["O", "2i", 0.1589, 0.5104, 0.3049], ["O", "2i", 0.2348, 0.4272, 0.6218], ["O", "2i", 0.3176, 0.7244, 0.5159], ["Cl", "2i", 0.3139, 0.867, 0.8554]], "relaxed_in": "r²SCAN+rVV10", "starting_structure": "a measured one from the Crystallography Open Database"}, "ground_state": {"method": "r²SCAN+rVV10", "program": "dft", "energy_above_hull_meV_per_atom": 115, "band_gap_eV": 1.0, "magnetic_order": "ferrimagnetic", "kind_of_order_is_decided_in_this_method": false}, "notes_on_the_results": {"notes": ["With 2% less and more volume (steps of 0.02 in ln V), and the shape and atoms relaxed, in the same magnetic order, the pressure changes by +0.39 and −0.35 GPa, which is a bulk modulus of 18.5 GPa. Each 1% of volume changes a by 0.19%, b by 0.36% and c by 0.34%, and the angles too.", "The r²SCAN+rVV10 gap changes by −5 meV when squeezed and by +1 meV when stretched, so dE/d ln V is 0.13 eV and dE/dP is −7.1 meV per GPa. The two sides differ, so that slope is rough.", "The least direct gap changes by −6 meV when squeezed and by +2 meV when stretched, so its dE/d ln V is 0.19 eV and its dE/dP is −10.4 meV per GPa. The two sides differ, so that slope is rough.", "The integral of the spin density's size, which is 0.20 μB per atom, changes by −0.26% when squeezed and by +0.24% when stretched, so d ln m/d ln V is 0.12. The net moment doesn't change.", "A slope of under 1 eV in the volume is within the method's error, so even its sign is unsure.", "The remaining notes are on the crystal's structure and ground state.", "The magnetic order is undecided, since the lowest states are too close to rank with confidence."]}, "run_times": {"this_property": ["r²SCAN+rVV10 relaxation in a fixed cell, 11 runs (53 atoms, 90 k-points, spin-polarised): from 1.8 min (1 step) to 6.2 min (8 steps) on 16 vCPUs, summing to 50 min.", "r²SCAN+rVV10 single point with band energies, 3 runs (53 atoms, 90 k-points, spin-polarised): from 1.7 min (bands at 48 k-points) to 1.9 min (bands at 50 k-points) on 16 vCPUs (AMD EPYC), summing to 5.3 min.", "Together these used 15 vCPU-hours."]}}